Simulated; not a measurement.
{"formula": "RbAgPtBr6", "space_group": "P312", "property": "spin–orbit splittings at the band edges", "method": {"name": "r²SCAN with spin–orbit coupling", "program": "dft", "known_error": "In our tests on 11 semiconductors with no atom heavier than tellurium, r²SCAN's split-off energies were typically 5% under the measured ones (in Carrier and Wei, arXiv:cond-mat/0403409), while its gaps are usually too narrow, and its spin splittings have had only one test against measurement (Sakano et al., arXiv:1205.3005)."}, "notes": ["The bands, and so the gap, were made self-consistent with spin–orbit coupling, with no atom moved.", "Coordinates of k are in the reciprocal axes of the conventional cell.", "The remaining notes are on the crystal's structure and ground state.", "r²SCAN+rVV10 puts Cu's and Ag's filled d levels too high, so such a compound's gap is typically 1 to 2 eV too narrow, and can close."], "structure": {"cell": {"a": 7.006, "c": 7.202}, "sites": [["Rb", "1a", 0, 0, 0], ["Ag", "1d", "1/3", "2/3", 0.5], ["Pt", "1f", "2/3", "1/3", 0.5], ["Br", "6l", 0.3856, 0.0383, 0.7003]], "relaxed_in": "r²SCAN+rVV10", "starting_structure": "a calculated one from the Alexandria database"}, "values": {"r²SCAN_gap_without_the_coupling_eV": 1.17, "r²SCAN_gap_with_the_coupling_eV": 1.16, "valence_top_at": "near k = (0.33, 0.33, 0.17)", "conduction_bottom_at": "near k = (0.67, −0.33, 0.24)", "valence_spin_splitting_meV": 7, "conduction_spin_splitting_meV": 11}, "ground_state": {"method": "r²SCAN+rVV10", "program": "dft", "energy_above_hull_meV_per_atom": 98, "magnetic_order": "none"}, "notes_on_the_results": {"notes": ["Without the coupling, neither edge is a threefold level that lies clear of the other bands, so no split-off energy is given.", "Spins at the valence edge: the band's two branches lie 7.0 meV apart. The edge is a valley away from the k-points at which time reversal makes them meet, so it has no linear coefficient. Of such points the band comes nearest to the edge at A, 43 meV lower, near which its branches part by 2αk, with α of 0.13 eV Å along [0 0 1] and next to nothing across it.", "Spins at the conduction edge: the band's two branches lie 11 meV apart, with their spins along [0 0 1]. The edge is a valley away from the k-points at which time reversal makes them meet, so it has no linear coefficient."]}, "run_times": {"this_property": ["r²SCAN single point, 2 runs (9 atoms): 15 s (4×4×4 k-mesh) and 26 s (150 k-points) on 4 vCPUs (Intel Xeon).", "r²SCAN single point with band energies, 3 runs (9 atoms, 4×4×4 k-mesh): from 13 s (bands at 20 k-points) to 34 s (bands at 35 k-points) on 4 vCPUs, summing to 61 s.", "r²SCAN+SOC single point with band energies (9 atoms, 4×4×4 k-mesh, with a search for the band edges over many further k-points): 31 s on 16 vCPUs (Intel Xeon).", "Together these used 15 vCPU-minutes."]}}